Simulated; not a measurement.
{"formula": "C22H28Cd3N2O14P2", "space_group": "P-1", "property": "orbital make-up of the electronic states", "method": {"name": "r²SCAN+rVV10, with Löwdin's projections of the states", "program": "our DFT code", "known_error": "In our tests on 61 crystals, our DFT code and VASP agreed within 0.05 eV on a centre and 1 point on a share nine times in ten, but another choice of orbitals often changes a share by 10 to 60% of itself, and typically moves a centre by 0.1 eV, or by 0.3 for an early metal's d and 0.7 for a metal's p."}, "notes": ["Our DFT code projects the states on free atoms' orbitals, made orthogonal by Löwdin's method, and our own script averages over energy, so counts and shares are approximate.", "A shell's centre is the mean energy of the middle 80% of its filled states, over all its element's atoms, and its marks are the means around their 10% and 90% points. Its count includes its share of the bonds, so a formally empty shell has one too.", "In our tests against measurement (in arXiv:1505.05245 and arXiv:2007.11150), r²SCAN put the d states of Zn and Cd 1.6 to 3.2 eV too high.", "Energies are from the valence-band top, and states are counted down to −12 eV, or −17 for Cd 4d. A shell may have gaps between its marks, so its centre is a mean and needn't be a level. Weight in a distant band can pull a mark far out, and the centre too.", "The shares of the highest filled and the lowest empty state are means over any states that are degenerate with them. Those within 0.3 eV can differ, since a flatter band nearby can outweigh that state.", "The rest of the states lies in shells that aren't named, such as most elements' outer s, or in no orbital, as between the atoms. Most metals' empty p shells aren't projected on, so their neighbours' counts and shares take in part of that weight.", "The remaining notes are on the crystal's structure and ground state.", "The gap in r²SCAN+rVV10 is typically 20 to 30% too narrow, by our tests."], "caution": "Some of these results are doubtful; see the notes after them.", "values": {"filled_shells": {"N 2p": {"electrons_per_atom": 3.2, "centre_eV": -6.54, "lower_mark_eV": -10.5, "upper_mark_eV": -2.6}, "H 1s": {"electrons_per_atom": 0.7, "centre_eV": -5.03, "lower_mark_eV": -9.9, "upper_mark_eV": -2.1}, "Cd 4d": {"electrons_per_atom": 10.0, "centre_eV": -6.03, "lower_mark_eV": -6.9, "upper_mark_eV": -4.2}, "C 2p": {"electrons_per_atom": 2.8, "centre_eV": -4.6, "lower_mark_eV": -8.9, "upper_mark_eV": -1.3}, "P 3p": {"electrons_per_atom": 1.3, "centre_eV": -4.82, "lower_mark_eV": -8.0, "upper_mark_eV": -2.7}, "O 2p": {"electrons_per_atom": 4.9, "centre_eV": -2.64, "lower_mark_eV": -6.6, "upper_mark_eV": -0.4}}, "shares_within_0.3_eV_of_the_valence_band_top_percent": {"O 2p": 80, "C 2p": 14, "Cd 4d": 3, "H 1s": 1, "N 2p": 1, "the rest": 2}, "shares_within_0.3_eV_of_the_conduction_band_bottom_percent": {"C 2p": 74, "O 2p": 20, "H 1s": 1, "the rest": 5}, "shares_of_the_highest_filled_state_percent": {"O 2p": 79, "C 2p": 14, "Cd 4d": 3, "N 2p": 1, "H 1s": 1, "the rest": 2}, "shares_of_the_lowest_empty_state_percent": {"C 2p": 74, "O 2p": 20, "H 1s": 1, "the rest": 5}}, "structure": {"cell": {"a": 7.693, "b": 9.166, "c": 9.537, "alpha": 104.72, "beta": 92.96, "gamma": 102.59}, "sites": [["N", "2i", 0.4189, 0.6051, 0.2276], ["H", "2i", 0.0102, 0.376, 0.8441], ["H", "2i", 0.0368, 0.573, 0.3966], ["H", "2i", 0.0933, 0.4731, 0.0761], ["H", "2i", 0.0621, 0.8839, 0.6985], ["H", "2i", 0.201, 0.3798, 0.4293], ["H", "2i", 0.2945, 0.9385, 0.5367], ["H", "2i", 0.2184, 0.3236, 0.2397], ["H", "2i", 0.2815, 0.7768, 0.3025], ["H", "2i", 0.2957, 0.7308, 0.1122], ["H", "2i", 0.3039, 0.3621, 0.7413], ["H", "2i", 0.3839, 0.1971, 0.6581], ["H", "2i", 0.3987, 0.6405, 0.4519], ["H", "2i", 0.4133, 0.5074, 0.1384], ["H", "2i", 0.5047, 0.4904, 0.3709], ["Cd", "1a", 0, 0, 0], ["Cd", "2i", 0.4463, 0.8332, 0.8379], ["C", "2i", 0.0352, 0.9345, 0.6114], ["C", "2i", 0.0564, 0.4874, 0.299], ["C", "2i", 0.0937, 0.5646, 0.1753], ["C", "2i", 0.1171, 0.6376, 0.7499], ["C", "2i", 0.1303, 0.0306, 0.4082], ["C", "2i", 0.165, 0.9644, 0.5202], ["C", "2i", 0.2152, 0.4216, 0.3319], ["C", "2i", 0.272, 0.682, 0.2042], ["C", "2i", 0.2733, 0.0712, 0.3155], ["C", "2i", 0.392, 0.5418, 0.3574], ["C", "2i", 0.3984, 0.2926, 0.7566], ["P", "2i", 0.3502, 0.2172, 0.9145], ["O", "2i", 0.1253, 0.7565, 0.8557], ["O", "2i", 0.1472, 0.1772, 0.9077], ["O", "2i", 0.233, 0.0656, 0.1827], ["O", "2i", 0.2532, 0.6166, 0.6859], ["O", "2i", 0.4336, 0.1152, 0.3727], ["O", "2i", 0.4336, 0.0785, 0.9039], ["O", "2i", 0.4499, 0.343, 0.0502]], "relaxed_in": "r²SCAN+rVV10", "starting_structure": "a measured one from the Crystallography Open Database"}, "ground_state": {"method": "r²SCAN+rVV10", "program": "our DFT code", "energy_above_hull_meV_per_atom": 142, "magnetic_order": "none"}, "notes_on_the_results": {"notes": ["What a shell has below the lowest energy that is counted, as in the 2s bands of N, O and F, is left out, so its count can be short. That limit may run through a band here, so the marks and centres of N 2p may depend on it."]}, "run_times": {"this_property": ["Our DFT code, r²SCAN+rVV10 single point with density of states (71 atoms, 36 k-points, 336-point k-mesh for the density of states): 6.0 min on 16 vCPUs (Intel Xeon)."]}}